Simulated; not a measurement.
{"fragment": "MoCp2", "formula": "MoC10H10", "abbreviations": {"Cp": "cyclopentadienyl, C5H5"}, "face": "tetragonal MoSi₂(110)", "about": "Part of a network of reactions for the thermal atomic layer deposition of MoSi2 on itself. The slab was cut from the crystal at rev-vdW-DF2's lattice (a = 3.215, c = 7.867 Å), and is 6.8 Å thick, with its lowest 50% of atoms held and Mo and Si outermost. In rev-vdW-DF2 its surface energy is 8% above that of the lowest face that was tried, (112), at chemical potentials midway between those of the film's equilibria with its two neighbouring solids. In rev-vdW-DF2's tests of this slab with Cl, CO and an adatom, a finer k-mesh than the energies' moved an energy of adsorption by up to 0.005 eV (0.2%), a wider cell (where the site was the same) by 0.007 eV (0.3%), and more held layers by 0.04 eV (2.1%), where the percentages are of those energies' mean size. The film is taken to be this form of the crystal, though it may grow in another, or be amorphous.", "method": "Plane-wave PAW DFT. rev-vdW-DF2 made the structures and vibrations, from starts that learned potentials proposed, and r²SCAN+rVV10, optB88-vdW and RPBE are single points on those structures. optB88-vdW is close kin to rev-vdW-DF2, so their agreement shows little, and RPBE has no dispersion, so it binds large fragments too weakly. A star marks what is adsorbed. Each fragment is alone in its cell on a clean face, where a film that grows is crowded and rough. Energies are electronic, with no zero-point energy unless they say so. The slab is Mo36Si72, with its lowest 54 atoms held, in a cell of 1.61 nm² by 25 Å, with a dipole correction. Its k-mesh is 2×2 shifted for structures and 3×3 shifted for energies, which are extrapolated from a Gaussian smearing of 0.2 eV. Each energy had a search for lower electronic states. rev-vdW-DF2's also tested for a magnet, and the other methods have spin only where it found one. Free molecules and solids were relaxed in rev-vdW-DF2 too, in cells and meshes of their own, and each method has one cutoff for them and the slab. Atoms count as bonded within 1.22 times the sum of their covalent radii plus 0.1 Å, and hollows of different stacking aren't told apart. Wavenumbers are with the slab held still, so by the reduced mass the stretch of a bond to one of its atoms is too low, by up to about half where that atom is much the lighter.", "search": "The learned potential PET-MAD relaxed 112 starts, which were made by docking it at random sites. It then tried 96 changes to the lowest. Another learned potential relaxed 144 more starts. DFT relaxed 4 of the proposed structures.", "known_errors": ["Against 9 binding energies of H, O and small molecules on Ru, Rh and Ir, derived from measurements, the mean absolute error was 0.33 eV (29% of the mean size) in rev-vdW-DF2, 0.49 (43%) in r²SCAN+rVV10, 0.33 (29%) in optB88-vdW and 0.29 (25%) in RPBE. In rev-vdW-DF2, all of them were too strong. RPBE's error is mostly that of NH₃ and two alkanes, which it binds too weakly or not at all. In rev-vdW-DF2, 7 differences between them of over 0.2 eV (0.61 on average) were 25% off, and 100% had the right sign. So rev-vdW-DF2 missed our pass mark (0.2 eV and 25%, with differences under 50% off and 85% right in sign). Trends between faces are barely tested. No measured case had a halogen, a precursor or a large ligand, or was on Mo or a compound.", "In all 26 whole reactions that were checked against tabulated enthalpies (of metal halides, carbonyls and RuO₄), all four methods put the way from the gaseous precursor to the film too far uphill, by a mean 1.6 to 1.9 eV a molecule (47% to 57% of the mean size). Their spread doesn't show this error, and how it's shared among the steps is unknown.", "A random 75 early fragments were searched again, about three times as hard and from another seed. In rev-vdW-DF2 that found a state over 0.1 eV lower (3% of a mean formation energy) in 6 of them, by at most 0.8 eV. The larger ones among them had had about 50 to 65 starts on PET-MAD, where later ones have 112."], "formation_energy_eV": {"reaction": "Mo(solid) + 10 CH4(g) → MoCp2* + 15 H2(g)", "rev-vdW-DF2": 9.78, "r²SCAN+rVV10": 11.15, "optB88-vdW": 9.79, "RPBE": 12.77, "range": "2.99 eV, 28% of their mean size (1.37 eV without RPBE)", "signs": "agree"}, "in_rev-vdW-DF2": {"bonded": "Mo to 2 Mo and 2 Si; C to 1 Mo (×2); H to 1 Mo (×2)", "bonds_to_the_slab_Å": {"Mo1–Si(s)": [2.47, 2.47], "Mo1–Mo(s)": [3.07, 3.2], "C4–Mo(s)": [2.35], "H5–Mo(s)": [1.92], "C14–Mo(s)": [2.37], "H15–Mo(s)": [1.99]}, "own_bonds_Å": {"Mo1–C2": 2.52, "Mo1–C4": 2.21, "C2–C4": 1.45, "C4–H5": 1.17, "Mo1–C6": 2.52, "C4–C6": 1.45, "C6–C8": 1.43, "C2–C10": 1.43, "C8–C10": 1.39, "Mo1–C12": 2.31, "Mo1–C14": 2.27, "C12–C14": 1.45, "C14–H15": 1.14, "Mo1–C16": 2.31, "C14–C16": 1.45, "Mo1–C18": 2.44, "C16–C18": 1.42, "Mo1–C20": 2.43, "C12–C20": 1.42, "C18–C20": 1.41}, "bader_charge_e": -0.2, "bader_charges_e": {"Mo1": 0.86, "C2": -0.14, "C4": -0.36, "C6": -0.14, "C8": -0.04, "C10": -0.04, "C12": -0.14, "C14": -0.29, "C16": -0.14, "C18": -0.09, "C20": -0.09}, "work_function_eV": {"clean": 4.45, "with_it": 3.91}, "d_band_centre_of_the_bonded_atoms_when_clean_eV": -0.11, "largest_move_of_a_slab_atom_Å": 0.24, "wavenumbers_cm-1": "61 70 76 148 161 168 169 172 173 211 222 276 335 352 359 561 582 598 649 706 729 767 780 782 783 804 810 813 832 841 859 885 901 975 995 1019 1030 1035 1053 1096 1099 1179 1185 1194 1225 1289 1300 1361 1375 1381 1399 1412 1440 2197 2462 3097 3102 3112 3122 3124 3127 3154 3166", "poses_and_their_eV_above_it_on_the_structures_mesh": [["Mo to 2 Mo and 2 Si; C to 1 Mo (×2); H to 1 Mo (×2)", 0.0], ["Mo to 2 Mo and 2 Si; C to 1 Mo (×2); H to 1 Mo (×2)", 0.12], ["Mo to 2 Mo and 2 Si; C to 1 Mo (×2); C to 1 Mo and 1 Si (×2); H to 1 Mo (×2)", 0.29]], "structure_Å": "Mo1 0.00 0.00 2.16; C2 -1.99 -1.15 3.19; H3 -2.96 -0.76 2.88; C4 -1.10 -1.91 2.34; H5 -1.57 -2.73 1.66; C6 0.01 -2.30 3.19; H7 0.83 -2.94 2.87; C8 -0.36 -2.04 4.54; H9 0.24 -2.28 5.42; C10 -1.57 -1.34 4.55; H11 -2.08 -0.95 5.43; C12 1.90 0.96 3.07; H13 2.91 0.64 2.81; C14 1.13 1.96 2.35; H15 1.62 2.81 1.77; C16 -0.12 2.13 3.07; H17 -0.90 2.84 2.81; C18 -0.07 1.30 4.22; H19 -0.86 1.19 4.95; C20 1.16 0.59 4.22; H21 1.46 -0.15 4.95; Si(s) 1.28 -0.67 0.16; Si(s) -1.22 0.78 0.16; Mo(s) 1.17 2.03 -0.01; Mo(s) -1.09 -1.88 -0.01"}, "run_times": ["a search for a fragment's poses with the learned potential PET-MAD (129 atoms): 1,149 s on 16 vCPUs (AMD EPYC).", "relaxations with a learned potential, and not DFT (129 atoms): 18 s on one shared H100.", "rev-vdW-DF2 relaxation of a slab, 5 runs (108 to 129 atoms): 53 to 895 s each on 16 vCPUs (AMD EPYC, Intel Xeon).", "rev-vdW-DF2 single point on a slab, with a search for lower electronic states, 3 runs (108 to 129 atoms): 39 to 999 s each on 16 vCPUs (AMD EPYC, Intel Xeon).", "r²SCAN+rVV10 single point on a slab, with a search for lower electronic states, 2 runs (108 to 129 atoms): 426 to 594 s each on 16 vCPUs (Intel Xeon).", "optB88-vdW single point on a slab, with a search for lower electronic states, 2 runs (108 to 129 atoms): 76 to 101 s each on 16 vCPUs (AMD EPYC).", "RPBE single point on a slab, with a search for lower electronic states, 2 runs (108 to 129 atoms): 81 to 95 s each on 16 vCPUs (AMD EPYC, Intel Xeon).", "rev-vdW-DF2 force constants of an adsorbate by finite differences in the DFT code, 4 runs (129 atoms): 529 to 2,898 s each on 16 vCPUs (AMD EPYC, Intel Xeon)."]}